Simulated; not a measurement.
{"formula": "Hg3(PO4)Cl", "space_group": "P2_13", "property": "lattice thermal conductivity", "of": {"temperature_K": 300}, "method": {"name": "harmonic phonons by finite displacements in r²SCAN", "program": "Our DFT code for the forces and phonopy 4.13 for the interpolation, with our own scripts for the force constants and sums", "known_error": "In our tests of r²SCAN, 11 of 136 crystals with a measured structure had an imaginary mode, and in 7 crystals whose lowest mode was at 20i to 73i cm⁻¹, VASP's lay within 9 cm⁻¹ of it."}, "notes": ["The values leave out spin–orbit coupling.", "The remaining notes are on the crystal's structure and ground state.", "The gap in r²SCAN is typically 20 to 30% too narrow, by our tests."], "caution": "Some of these results are doubtful; see the notes after them.", "structure": {"cell": {"a": 8.348}, "sites": [["Hg", "12b", 0.0506, 0.3966, 0.3524], ["P", "4a", 0.4804, 0.4804, 0.4804], ["O", "4a", 0.375, 0.375, 0.375], ["O", "12b", 0.0942, 0.1212, 0.4107], ["Cl", "4a", 0.734, 0.734, 0.734]], "relaxed_in": "r²SCAN", "starting_structure": "a measured one from the Crystallography Open Database"}, "values": {"conductivity_W_per_m_K": null}, "ground_state": {"method": "r²SCAN", "program": "our DFT code", "energy_above_hull_meV_per_atom": 6, "magnetic_order": "none"}, "notes_on_the_results": {"notes": ["No conductivity was calculated, since the Boltzmann equation needs every phonon to be real.", "There are imaginary modes at 3 of the 4 wavevectors that were calculated. The lowest calculated mode is 10i cm⁻¹ at M. It has 95% of its kinetic energy on Hg. Hg moves furthest. So the crystal would probably distort at 0 K, unless zero-point motion prevents it. Heat can make such a structure stable, which harmonic phonons can't show."]}, "run_times": {"this_property": ["Our DFT code, r²SCAN single point (36 atoms, 32 k-points): 40 s on 4 vCPUs (Intel Xeon).", "Our DFT code, r²SCAN single point, 81 runs: from 12 s (36 atoms, 32 k-points) to 2.7 min (72 atoms, 16 k-points) on 16 vCPUs, summing to 97 min.", "Our DFT code, r²SCAN DFPT permittivity and Born charges with their ground state (36 atoms, 32 k-points, further k-points of its own for the field's response): 38 s on 16 vCPUs (Intel Xeon).", "phonopy, phonon spectrum and thermal properties from given force constants (36 atoms): 9 s on 4 vCPUs (Intel Xeon).", "phonopy, phonon density of states from given force constants (36 atoms): 2 s on 4 vCPUs (Intel Xeon).", "Together these used 26 vCPU-hours."]}}